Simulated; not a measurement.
{"formula": "Y5SiSe4", "space_group": "I4/m", "property": "electric field gradients and quadrupole couplings", "method": {"name": "r²SCAN", "program": "dft", "known_error": "In our tests on 74 crystals, 83 quadrupole couplings of various elements lay typically 10% from the measured ones, and within 25% four times in five, though small ones can be far off."}, "notes": ["The gradients are for atoms at rest. Vzz is the tensor's principal value of largest size. A site's number counts its element's sites in the structure's order."], "caution": "Some of these results are doubtful; see the notes after them.", "values": {"sites": {"Y1": {"Vzz_1e21_V_per_m2": -8.54, "asymmetry": 0.0}, "Y2": {"Vzz_1e21_V_per_m2": -4.42, "asymmetry": 0.09}, "Si": {"Vzz_1e21_V_per_m2": 1.45, "asymmetry": 0.0}, "Se": {"Vzz_1e21_V_per_m2": 1.95, "asymmetry": 0.44, "Vzz_axis": "at right angles to c (towards a neighbouring Y)"}}}, "structure": {"cell": {"a": 9.165, "c": 5.775}, "sites": [["Y", "2a", 0, 0, 0], ["Y", "8h", 0.2119, 0.4035, 0], ["Si", "2b", 0, 0, 0.5], ["Se", "8h", 0.097, 0.697, 0]], "relaxed_in": "r²SCAN", "starting_structure": "a calculated one from the Alexandria database"}, "ground_state": {"method": "r²SCAN", "program": "dft", "energy_above_hull_meV_per_atom": 0, "magnetic_order": "none"}, "notes_on_the_results": {"notes": ["By Löwdin's projections, Se's p orbital along the axis of Vzz holds 1.57 electrons, and the two across it 1.57 each on average. These counts move charge from anions to cations, so they compare only between sites with like neighbours, and to about 0.03 electron. In our tests an imbalance of under 0.2 electron followed the gradient poorly.", "At Y1, Y2 and Si, a coarser mesh of k-points may change the gradient by up to a quarter, or by 0.04 × 10²¹ V/m² where it is small."]}, "run_times": {"this_property": ["r²SCAN single point with electric field gradients, 2 runs (10 atoms): 11 s (768 k-points) and 16 s (2,048 k-points) on 16 vCPUs (AMD EPYC).", "r²SCAN single point (10 atoms, 360 k-points): 23 s on 4 vCPUs (AMD EPYC).", "Together these used 8.7 vCPU-minutes."]}}